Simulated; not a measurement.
{"formula": "Tl2SnS3", "space_group": "C2/m", "property": "relaxed structure and ground state", "method": {"name": "PBEsol", "program": "VASP 6.6.1", "in_general": "The crystal is relaxed with density functional theory in VASP, a plane-wave PAW code, using PBEsol, a GGA functional, with spin. DFT starts from a learned potential's guess (PET-MAD or PET-OMat) where that lies near the starting structure, and from the starting structure too where the guess goes far. A few collinear magnetic orders are tried wherever a moment survives, and the relaxation keeps the starting symmetry unless such an order lowers it. All this is at 0 K, for perfectly ordered crystals, without zero-point energy, spin–orbit coupling, a Hubbard U or long-range dispersion forces. VASP gives the energies, forces and stresses, and our own optimiser moves the atoms and the cell, with the stress corrected for the finite cutoff.", "caveats": ["Spin–orbit coupling, which is left out, may narrow or close this gap. In our tests on 202 insulators with thallium, pooled over methods from PBE and r²SCAN to hybrids and G₀W₀, it took 0.15 eV off the gap in the median, and up to 1.0."]}, "values": {"volume_Å3_per_atom": 26.68, "density_g_per_cm3": 6.47, "formation_energy_eV_per_atom": -0.371, "band_gap_eV": 0.55, "least_direct_gap_eV": 0.61, "magnetic_order": "none"}, "structure": {"cell": {"a": 22.855, "b": 3.834, "c": 7.307, "beta": 90.34}, "sites": [["Tl", "4i", 0.0098, 0, 0.2503], ["Tl", "4i", 0.1592, 0, 0.7531], ["Sn", "4i", 0.3492, 0, 0.7474], ["S", "4i", 0.2185, 0, 0.253], ["S", "4i", 0.4126, 0, 0.4905], ["S", "4i", 0.4129, 0, 1.0062]], "relaxed_in": "PBEsol", "starting_structure": "a measured one from the Crystallography Open Database", "before_relaxation": {"space_group": "C2/m", "cell": {"a": 23.052, "b": 3.837, "c": 7.386, "beta": 94.04}, "sites": [["Tl", "4i", 0.0059, 0, 0.2525], ["Tl", "4i", 0.1636, 0, 0.7875], ["Sn", "4i", 0.3509, 0, 0.7188], ["S", "4i", 0.2141, 0, 0.288], ["S", "4i", 0.4106, 0, 0.472], ["S", "4i", 0.413, 0, 0.9884]]}}, "measured": ["Measured at an unlisted temperature: a = 23.052 Å, b = 3.837 Å, c = 7.386 Å and β = 94.04° (Monatshefte für Chemie 115, 1133, 1984; COD 1540278). The relaxed volume is 1.8% smaller. In the measured cell, the relaxed fractional coordinates put every atom within 0.29 Å of its measured place."], "notes_on_the_results": {"notes": ["Relaxed Tl₂SnS₃: space group C2/m, 12 atoms in the primitive cell, 26.68 Å³ per atom, 6.47 g/cm³", "Neighbours: Tl1 has 8 S (4 at 3.22, 2 at 3.42 and 2 at 3.43 Å) and 2 Tl at 3.68 Å [TlS₈ cube]. Tl2 has 6 S (4 at 3.08 and 2 at 3.39 Å) [distorted TlS₆ trigonal prism; 2 more S at 3.89 to 3.90 Å]. Sn has 4 S (2 at 2.38 and 2 at 2.46 Å) [SnS₄ tetrahedron, angles 102 to 113°]. S1 has 2 Sn at 2.46 Å (102° apart) and 2 Tl at 3.39 Å. S2 has 1 Sn at 2.38 Å and 6 Tl (2 at 3.08, 2 at 3.22 and 2 at 3.43 Å). S3 has 1 Sn at 2.38 Å and 6 Tl (2 at 3.08, 2 at 3.22 and 2 at 3.42 Å). The shortest Tl–Sn distance is 3.75 Å and Sn–Sn 3.83 Å.", "Formation energy: −0.371 eV per atom, from hcp Tl (space group P6_3/mmc), white Sn (space group I4_1/amd; PBEsol puts this form 30 meV per atom lower than grey Sn) and orthorhombic S₈ (space group Fddd).", "Magnetism: no moments survive from a start with parallel spins.", "Band gap (PBEsol): 0.55 eV, indirect, from Γ to the zone-boundary point k = (0.5, 0.5, 0). The least direct gap is 0.61 eV, at Γ. Spin–orbit coupling, which is left out, may narrow or close this gap. In our tests on 202 insulators with thallium, pooled over methods from PBE and r²SCAN to hybrids and G₀W₀, it took 0.15 eV off the gap in the median, and up to 1.0. Here k is in the reciprocal axes of the conventional cell."]}, "run_times": {"this_calculation": ["VASP, PBEsol single point (12 atoms, 25 k-points, spin-polarised, light settings): 81 s on 16 vCPUs (AMD EPYC).", "The learned potential PET-OMat, finite-difference Hessian to precondition DFT's relaxation, 3 runs (12 atoms): 10 to 11 s each on 4 vCPUs, summing to 32 s.", "VASP, PBEsol relaxation, 3 runs (12 atoms): from 2.6 min (36 k-points, 3 steps) to 12 min (36 k-points, 8 steps) on 16 vCPUs, summing to 18 min.", "VASP, PBEsol single point with band energies (12 atoms, 60 k-points, bands at 161 k-points): 7.1 min on 16 vCPUs (AMD EPYC).", "Together these used 7.0 vCPU-hours."]}}